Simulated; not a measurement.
{"formula": "MgNiNpO6", "space_group": "C2/c", "property": "band gap", "method": {"name": "HSE06, without phonons or spin–orbit coupling, but for the values that name the coupling", "program": "dft", "known_error": "In our tests on 44 magnetic insulators of 3d metals, HSE06 missed the measured gap, mostly an edge of absorption, by 0.7 eV on average, and was usually too wide."}, "notes": ["HSE06's band edges were sought on its k-mesh, at points where the ground state's bands lie at or near their edges, and where its own levels pointed to a narrower gap. So a place that symmetry doesn't fix is usually taken from those bands, and is only rough.", "That is with the moments along c, and is only an estimate, since a magnet's band edges may be other states in the two methods.", "Coordinates of k are in the reciprocal axes of the conventional cell.", "The remaining notes are on the crystal's structure and ground state.", "r²SCAN+U can choose the wrong magnetic order, or give one to a crystal that really has none."], "caution": "The crystal's structure or ground state is in some doubt; see the notes after the results.", "structure": {"cell": {"a": 5.237, "b": 8.618, "c": 9.088, "beta": 91.67}, "sites": [["Mg", "4a", 0, 0, 0], ["Ni", "4e", 0, 0.3261, 0.25], ["Np", "4e", 0, 0.6654, 0.25], ["O", "8f", 0.148, 0.489, 0.3677], ["O", "8f", 0.1608, 0.1711, 0.3635], ["O", "8f", 0.163, 0.1728, 0.8708]], "relaxed_in": "r²SCAN+U (U = 2.4 eV on Ni)", "starting_structure": "a calculated one from the Alexandria database"}, "values": {"band_gap_eV": 2.3, "gap_type": "indirect", "valence_top_at": "near k = (0.4, 0, −0.28)", "conduction_bottom_at": "Γ", "least_direct_gap_eV": 2.4, "least_direct_gap_at": "near k = (0.37, 0, −0.34)", "band_gap_with_spin_orbit_eV": 2.07, "sizes_of_the_largest_moments_within_atomic_spheres_μB": {"Ni": 0.88}}, "ground_state": {"method": "r²SCAN+U", "program": "dft", "energy_above_hull_meV_per_atom": 122, "band_gap_eV": 0.91, "band_gap_with_spin_orbit_eV": 0.68, "magnetic_order": "antiferromagnetic", "kind_of_order_is_decided_in_this_method": false}, "notes_on_the_results": {"notes": ["The gap with spin–orbit coupling is HSE06's, less the 0.23 eV that the coupling takes from the gap in r²SCAN+U on this structure.", "The remaining notes are on the crystal's structure and ground state.", "The crystal's relaxation began in space group P-31c with 18 atoms in the primitive cell, and didn't keep that symmetry.", "The magnetic order is undecided, since the lowest states are too close to rank with confidence.", "The gap depends on the order: in r²SCAN+U and on the same k-points, another state, with a net moment of 1.0 μB per formula unit, has a gap that is 0.16 eV narrower.", "Against the structure on which the magnetic orders were first compared, the lowest one's relaxation strains the crystal by up to 3.4% and shifts atoms by up to 0.09 Å."]}, "run_times": {"this_property": ["HSE06 single point with band energies (18 atoms, 32 k-points, bands at 5 k-points, spin-polarised): 7.4 min on 16 vCPUs (Intel Xeon)."]}}